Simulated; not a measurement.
{"formula": "CuCo(PO4)2", "space_group": "P2_1/m", "property": "shifts of the vibrations at Γ with pressure", "method": {"name": "harmonic modes at Γ, from force constants by displacements in r²SCAN+U, in cells with 1% less and more volume, with the shape and atoms relaxed, in the same magnetic order", "program": "The DFT code, with our own scripts for the modes and their slopes", "known_error": "We haven't tested a magnet's slopes against measurement, but in 14 insulators without moments, half of 62 measured slopes, all under 10 cm⁻¹ per GPa, were met within 0.4."}, "notes": ["A Grüneisen parameter is −d ln ν/d ln V, and a slope is that times the frequency over the bulk modulus, both at zero pressure and 0 K.", "In our tests, two codes' Grüneisen parameters differed by up to 0.15 for lines above 170 cm⁻¹, and mostly by up to 0.4 for those from 90 to 150, and none under 90 was compared. For a line near 90 cm⁻¹ that pressure softens fast, they were −5.9 and −4.4.", "Polar modes are taken at their transverse frequencies.", "The magnetic order lowers the symmetry, and so splits some lines. Their means are given.", "The cell's angles change too, so the axes' changes needn't add up to the volume's.", "The remaining notes are on the crystal's structure and ground state.", "r²SCAN binds monovalent Cu in oxides too weakly against divalent Cu and the metal, by about 0.1 eV for each Cu atom in our test against measurement. So it makes Cu₂O unstable against CuO and Cu, though the real one is stable.", "In our tests on oxides, the gap in r²SCAN with a U missed measured ones by 0.5 eV on average, and was about as often too wide as too narrow.", "r²SCAN+U can choose the wrong magnetic order, or give one to a crystal that really has none."], "values": {"highest_mode_slope_cm-1_per_GPa": 2.4, "highest_mode_gruneisen_parameter": 0.09, "least_gruneisen_parameter_of_modes_from_50_cm-1": -1.9, "modes": [{"frequency_cm-1": 59, "symmetry": "Ag", "allowed_in": "Raman", "gruneisen_parameter": 0.8, "slope_cm-1_per_GPa": 1.1, "kinetic_energy_and_motion": "O 45%, Co 21%, Cu 19%"}, {"frequency_cm-1": 92, "symmetry": "Bg", "allowed_in": "Raman", "gruneisen_parameter": -1.3, "slope_cm-1_per_GPa": -2.7, "kinetic_energy_and_motion": "O 54%, Co 27%"}, {"frequency_cm-1": 100, "symmetry": "Au", "allowed_in": "infrared", "gruneisen_parameter": 1.2, "slope_cm-1_per_GPa": 2.7, "kinetic_energy_and_motion": "O 43%, Co 23%, Cu 18%"}, {"frequency_cm-1": 111, "symmetry": "Bg", "allowed_in": "Raman", "gruneisen_parameter": 0.2, "slope_cm-1_per_GPa": 0.5, "kinetic_energy_and_motion": "O 81%; turns PO₄ groups"}, {"frequency_cm-1": 128, "symmetry": "Bu", "allowed_in": "infrared", "gruneisen_parameter": 1.1, "slope_cm-1_per_GPa": 3.2, "kinetic_energy_and_motion": "O 39%, Cu 38%"}, {"frequency_cm-1": 131, "symmetry": "Ag", "allowed_in": "Raman", "gruneisen_parameter": -1.9, "slope_cm-1_per_GPa": -5.7, "kinetic_energy_and_motion": "Cu 47%, O 26%"}, {"frequency_cm-1": 137, "symmetry": "Bg", "allowed_in": "Raman", "gruneisen_parameter": 0.3, "slope_cm-1_per_GPa": 1.0, "kinetic_energy_and_motion": "O 76%, P 15%"}, {"frequency_cm-1": 163, "symmetry": "Au", "allowed_in": "infrared", "gruneisen_parameter": 0.9, "slope_cm-1_per_GPa": 3.2, "kinetic_energy_and_motion": "O 95%; turns PO₄ groups"}, {"frequency_cm-1": 165, "symmetry": "Bu", "allowed_in": "infrared", "gruneisen_parameter": -0.7, "slope_cm-1_per_GPa": -2.7, "kinetic_energy_and_motion": "O 49%, Cu 25%, P 24%; shifts PO₄ groups"}, {"frequency_cm-1": 165, "symmetry": "Bg", "allowed_in": "Raman", "gruneisen_parameter": 0.8, "slope_cm-1_per_GPa": 2.9, "kinetic_energy_and_motion": "O 52%, Cu 24%"}, {"frequency_cm-1": 176, "symmetry": "Bu", "allowed_in": "infrared", "gruneisen_parameter": 1.32, "slope_cm-1_per_GPa": 5.3, "kinetic_energy_and_motion": "O 38%, Cu 29%, Co 29%"}, {"frequency_cm-1": 178, "symmetry": "Ag", "allowed_in": "Raman", "gruneisen_parameter": 0.4, "slope_cm-1_per_GPa": 1.6, "kinetic_energy_and_motion": "O 40%, Cu 32%, Co 15%"}, {"frequency_cm-1": 181, "symmetry": "Ag", "allowed_in": "Raman", "gruneisen_parameter": 0.75, "slope_cm-1_per_GPa": 3.1, "kinetic_energy_and_motion": "Co 42%, O 32%, Cu 18%"}, {"frequency_cm-1": 207, "symmetry": "Ag", "allowed_in": "Raman", "gruneisen_parameter": 0.88, "slope_cm-1_per_GPa": 4.2, "kinetic_energy_and_motion": "O 59%, P 27%; shifts PO₄ groups"}, {"frequency_cm-1": 218, "symmetry": "Bg", "allowed_in": "Raman", "gruneisen_parameter": 0.69, "slope_cm-1_per_GPa": 3.4, "kinetic_energy_and_motion": "O 81%, P 16%"}, {"frequency_cm-1": 222, "symmetry": "Ag", "allowed_in": "Raman", "gruneisen_parameter": 0.2, "slope_cm-1_per_GPa": 1.0, "kinetic_energy_and_motion": "O 35%, Co 33%, P 19%"}, {"frequency_cm-1": 222, "symmetry": "Au", "allowed_in": "infrared", "gruneisen_parameter": -0.2, "slope_cm-1_per_GPa": -1.0, "kinetic_energy_and_motion": "O 97%; turns PO₄ groups"}, {"frequency_cm-1": 231, "symmetry": "Bu", "allowed_in": "infrared", "gruneisen_parameter": 0.53, "slope_cm-1_per_GPa": 2.8, "kinetic_energy_and_motion": "Co 49%, O 34%"}, {"frequency_cm-1": 241, "symmetry": "Au", "allowed_in": "infrared", "gruneisen_parameter": 0.23, "slope_cm-1_per_GPa": 1.3, "kinetic_energy_and_motion": "O 81%, Co 15%"}, {"frequency_cm-1": 269, "symmetry": "Bg", "allowed_in": "Raman", "gruneisen_parameter": 0.26, "slope_cm-1_per_GPa": 1.6, "kinetic_energy_and_motion": "O 71%, Co 17%"}, {"frequency_cm-1": 269, "symmetry": "Au", "allowed_in": "infrared", "gruneisen_parameter": -0.01, "slope_cm-1_per_GPa": -0.1, "kinetic_energy_and_motion": "O 73%"}, {"frequency_cm-1": 272, "symmetry": "Ag", "allowed_in": "Raman", "gruneisen_parameter": 0.25, "slope_cm-1_per_GPa": 1.6, "kinetic_energy_and_motion": "O 60%, Cu 23%"}, {"frequency_cm-1": 276, "symmetry": "Bu", "allowed_in": "infrared", "gruneisen_parameter": 0.47, "slope_cm-1_per_GPa": 2.9, "kinetic_energy_and_motion": "O 65%, P 27%; shifts PO₄ groups"}, {"frequency_cm-1": 293, "symmetry": "Ag", "allowed_in": "Raman", "gruneisen_parameter": 0.89, "slope_cm-1_per_GPa": 5.9, "kinetic_energy_and_motion": "O 48%, Co 32%, P 20%"}, {"frequency_cm-1": 303, "symmetry": "Au", "allowed_in": "infrared", "gruneisen_parameter": 0.33, "slope_cm-1_per_GPa": 2.3, "kinetic_energy_and_motion": "O 93%; bends PO₄ groups"}, {"frequency_cm-1": 312, "symmetry": "Bu", "allowed_in": "infrared", "gruneisen_parameter": 1.03, "slope_cm-1_per_GPa": 7.3, "kinetic_energy_and_motion": "Co 48%, O 40%"}, {"frequency_cm-1": 323, "symmetry": "Bg", "allowed_in": "Raman", "gruneisen_parameter": -0.3, "slope_cm-1_per_GPa": -2.2, "kinetic_energy_and_motion": "O 98%; bends PO₄ groups"}, {"frequency_cm-1": 327, "symmetry": "Bu", "allowed_in": "infrared", "gruneisen_parameter": 0.58, "slope_cm-1_per_GPa": 4.3, "kinetic_energy_and_motion": "O 87%; turns PO₄ groups"}, {"frequency_cm-1": 333, "symmetry": "Ag", "allowed_in": "Raman", "gruneisen_parameter": 0.33, "slope_cm-1_per_GPa": 2.5, "kinetic_energy_and_motion": "O 84%; turns PO₄ groups"}, {"frequency_cm-1": 349, "symmetry": "Au", "allowed_in": "infrared", "gruneisen_parameter": 0.4, "slope_cm-1_per_GPa": 3.2, "kinetic_energy_and_motion": "O 85%"}, {"frequency_cm-1": 357, "symmetry": "Bg", "allowed_in": "Raman", "gruneisen_parameter": -0.15, "slope_cm-1_per_GPa": -1.2, "kinetic_energy_and_motion": "O 88%"}, {"frequency_cm-1": 371, "symmetry": "Ag", "allowed_in": "Raman", "gruneisen_parameter": 0.56, "slope_cm-1_per_GPa": 4.7, "kinetic_energy_and_motion": "O 61%, Cu 16%"}, {"frequency_cm-1": 401, "symmetry": "Bu", "allowed_in": "infrared", "gruneisen_parameter": 0.26, "slope_cm-1_per_GPa": 2.4, "kinetic_energy_and_motion": "O 54%, Cu 31%"}, {"frequency_cm-1": 430, "symmetry": "Bg", "allowed_in": "Raman", "gruneisen_parameter": 0.13, "slope_cm-1_per_GPa": 1.3, "kinetic_energy_and_motion": "O 91%; bends PO₄ groups"}, {"frequency_cm-1": 433, "symmetry": "Au", "allowed_in": "infrared", "gruneisen_parameter": 0.1, "slope_cm-1_per_GPa": 0.9, "kinetic_energy_and_motion": "O 96%; bends PO₄ groups"}, {"frequency_cm-1": 493, "symmetry": "Bg", "allowed_in": "Raman", "gruneisen_parameter": 0.19, "slope_cm-1_per_GPa": 2.2, "kinetic_energy_and_motion": "O 48%, Cu 38%; stretches Cu–O"}, {"frequency_cm-1": 494, "symmetry": "Au", "allowed_in": "infrared", "gruneisen_parameter": -0.07, "slope_cm-1_per_GPa": -0.8, "kinetic_energy_and_motion": "O 50%, P 41%; bends PO₄ groups"}, {"frequency_cm-1": 497, "symmetry": "Ag", "allowed_in": "Raman", "gruneisen_parameter": 0.37, "slope_cm-1_per_GPa": 4.2, "kinetic_energy_and_motion": "O 88%; bends PO₄ groups"}, {"frequency_cm-1": 499, "symmetry": "Au", "allowed_in": "infrared", "gruneisen_parameter": 0.3, "slope_cm-1_per_GPa": 3.4, "kinetic_energy_and_motion": "O 68%; stretches Co–O"}, {"frequency_cm-1": 506, "symmetry": "Bu", "allowed_in": "infrared", "gruneisen_parameter": 0.41, "slope_cm-1_per_GPa": 4.7, "kinetic_energy_and_motion": "O 84%; bends PO₄ groups"}, {"frequency_cm-1": 512, "symmetry": "Ag", "allowed_in": "Raman", "gruneisen_parameter": 0.33, "slope_cm-1_per_GPa": 3.9, "kinetic_energy_and_motion": "O 78%; bends PO₄ groups"}, {"frequency_cm-1": 513, "symmetry": "Au", "allowed_in": "infrared", "gruneisen_parameter": 0.04, "slope_cm-1_per_GPa": 0.5, "kinetic_energy_and_motion": "O 50%, P 22%, Cu 21%"}, {"frequency_cm-1": 535, "symmetry": "Bu", "allowed_in": "infrared", "gruneisen_parameter": 0.21, "slope_cm-1_per_GPa": 2.6, "kinetic_energy_and_motion": "O 75%, P 20%; bends PO₄ groups"}, {"frequency_cm-1": 536, "symmetry": "Bg", "allowed_in": "Raman", "gruneisen_parameter": 0.22, "slope_cm-1_per_GPa": 2.7, "kinetic_energy_and_motion": "O 73%, P 23%; bends PO₄ groups"}, {"frequency_cm-1": 540, "symmetry": "Bg", "allowed_in": "Raman", "gruneisen_parameter": 0.07, "slope_cm-1_per_GPa": 0.9, "kinetic_energy_and_motion": "O 64%, P 29%; bends PO₄ groups"}, {"frequency_cm-1": 560, "symmetry": "Bu", "allowed_in": "infrared", "gruneisen_parameter": 0.23, "slope_cm-1_per_GPa": 2.9, "kinetic_energy_and_motion": "O 82%; bends PO₄ groups"}, {"frequency_cm-1": 569, "symmetry": "Ag", "allowed_in": "Raman", "gruneisen_parameter": 0.22, "slope_cm-1_per_GPa": 2.8, "kinetic_energy_and_motion": "O 78%, P 18%; bends PO₄ groups"}, {"frequency_cm-1": 589, "symmetry": "Ag", "allowed_in": "Raman", "gruneisen_parameter": 0.29, "slope_cm-1_per_GPa": 3.9, "kinetic_energy_and_motion": "O 73%, P 20%; bends PO₄ groups"}, {"frequency_cm-1": 592, "symmetry": "Bu", "allowed_in": "infrared", "gruneisen_parameter": 0.31, "slope_cm-1_per_GPa": 4.2, "kinetic_energy_and_motion": "O 79%, P 19%; bends PO₄ groups"}, {"frequency_cm-1": 642, "symmetry": "Bu", "allowed_in": "infrared", "gruneisen_parameter": 0.22, "slope_cm-1_per_GPa": 3.2, "kinetic_energy_and_motion": "O 72%, P 22%; bends PO₄ groups"}, {"frequency_cm-1": 643, "symmetry": "Ag", "allowed_in": "Raman", "gruneisen_parameter": 0.31, "slope_cm-1_per_GPa": 4.5, "kinetic_energy_and_motion": "O 73%, P 19%; bends PO₄ groups"}, {"frequency_cm-1": 664, "symmetry": "Bu", "allowed_in": "infrared", "gruneisen_parameter": 0.27, "slope_cm-1_per_GPa": 4.1, "kinetic_energy_and_motion": "O 69%, P 20%; bends PO₄ groups"}, {"frequency_cm-1": 675, "symmetry": "Ag", "allowed_in": "Raman", "gruneisen_parameter": 0.19, "slope_cm-1_per_GPa": 3.0, "kinetic_energy_and_motion": "O 69%, P 23%; bends PO₄ groups"}, {"frequency_cm-1": 882, "symmetry": "Au", "allowed_in": "infrared", "gruneisen_parameter": 0.26, "slope_cm-1_per_GPa": 5.2, "kinetic_energy_and_motion": "O 68%, P 32%; stretches P–O antisymmetrically"}, {"frequency_cm-1": 886, "symmetry": "Bg", "allowed_in": "Raman", "gruneisen_parameter": 0.27, "slope_cm-1_per_GPa": 5.4, "kinetic_energy_and_motion": "O 65%, P 35%; stretches P–O antisymmetrically"}, {"frequency_cm-1": 929, "symmetry": "Au", "allowed_in": "infrared", "gruneisen_parameter": 0.27, "slope_cm-1_per_GPa": 5.7, "kinetic_energy_and_motion": "O 61%, P 38%; stretches P–O antisymmetrically"}, {"frequency_cm-1": 933, "symmetry": "Bg", "allowed_in": "Raman", "gruneisen_parameter": 0.27, "slope_cm-1_per_GPa": 5.8, "kinetic_energy_and_motion": "O 60%, P 40%; stretches P–O antisymmetrically"}, {"frequency_cm-1": 948, "symmetry": "Bu", "allowed_in": "infrared", "gruneisen_parameter": 0.2, "slope_cm-1_per_GPa": 4.4, "kinetic_energy_and_motion": "O 90%; stretches P–O"}, {"frequency_cm-1": 952, "symmetry": "Ag", "allowed_in": "Raman", "gruneisen_parameter": 0.2, "slope_cm-1_per_GPa": 4.2, "kinetic_energy_and_motion": "O 89%; stretches P–O"}, {"frequency_cm-1": 970, "symmetry": "Bu", "allowed_in": "infrared", "gruneisen_parameter": 0.19, "slope_cm-1_per_GPa": 4.2, "kinetic_energy_and_motion": "O 76%, P 23%; stretches P–O antisymmetrically"}, {"frequency_cm-1": 971, "symmetry": "Ag", "allowed_in": "Raman", "gruneisen_parameter": 0.18, "slope_cm-1_per_GPa": 3.9, "kinetic_energy_and_motion": "O 71%, P 29%; stretches P–O antisymmetrically"}, {"frequency_cm-1": 983, "symmetry": "Bu", "allowed_in": "infrared", "gruneisen_parameter": 0.14, "slope_cm-1_per_GPa": 3.2, "kinetic_energy_and_motion": "O 96%; stretches P–O"}, {"frequency_cm-1": 987, "symmetry": "Ag", "allowed_in": "Raman", "gruneisen_parameter": 0.13, "slope_cm-1_per_GPa": 3.0, "kinetic_energy_and_motion": "O 98%; stretches P–O symmetrically"}, {"frequency_cm-1": 1020, "symmetry": "Ag", "allowed_in": "Raman", "gruneisen_parameter": 0.15, "slope_cm-1_per_GPa": 3.4, "kinetic_energy_and_motion": "O 66%, P 34%; stretches P–O antisymmetrically"}, {"frequency_cm-1": 1055, "symmetry": "Bu", "allowed_in": "infrared", "gruneisen_parameter": 0.13, "slope_cm-1_per_GPa": 3.0, "kinetic_energy_and_motion": "O 64%, P 35%; stretches P–O antisymmetrically"}, {"frequency_cm-1": 1067, "symmetry": "Ag", "allowed_in": "Raman", "gruneisen_parameter": 0.17, "slope_cm-1_per_GPa": 4.2, "kinetic_energy_and_motion": "O 66%, P 34%; stretches P–O antisymmetrically"}, {"frequency_cm-1": 1119, "symmetry": "Bu", "allowed_in": "infrared", "gruneisen_parameter": 0.17, "slope_cm-1_per_GPa": 4.4, "kinetic_energy_and_motion": "O 62%, P 38%; stretches P–O antisymmetrically"}, {"frequency_cm-1": 1147, "symmetry": "Ag", "allowed_in": "Raman", "gruneisen_parameter": 0.11, "slope_cm-1_per_GPa": 3.0, "kinetic_energy_and_motion": "O 61%, P 39%; stretches P–O antisymmetrically"}, {"frequency_cm-1": 1165, "symmetry": "Bu", "allowed_in": "infrared", "gruneisen_parameter": 0.09, "slope_cm-1_per_GPa": 2.4, "kinetic_energy_and_motion": "O 61%, P 38%; stretches P–O antisymmetrically"}], "bulk_modulus_GPa": 44, "percent_change_of_axes_for_1_percent_of_volume": {"a": 0.56, "b": 0.13, "c": 0.35}}, "structure": {"cell": {"a": 4.891, "b": 5.855, "c": 10.018, "beta": 95.84}, "sites": [["Cu", "2e", 0.1442, 0.25, 0.1925], ["Co", "2e", 0.4416, 0.25, 0.7055], ["P", "2e", 0.6059, 0.25, 0.4005], ["P", "2e", 0.9538, 0.25, 0.8917], ["O", "2e", 0.2533, 0.25, 0.8732], ["O", "2e", 0.2889, 0.25, 0.3652], ["O", "2e", 0.6562, 0.25, 0.552], ["O", "2e", 0.9056, 0.25, 0.041], ["O", "4f", 0.2233, 0.5554, 0.1816], ["O", "4f", 0.2716, 0.5369, 0.6623]], "relaxed_in": "r²SCAN+U (U = 2.3 eV on Co)", "starting_structure": "a calculated one from the Alexandria database"}, "ground_state": {"method": "r²SCAN+U", "program": "dft", "energy_above_hull_meV_per_atom": 77, "magnetic_order": "antiferromagnetic", "kind_of_order_is_decided_in_this_method": false}, "notes_on_the_results": {"notes": ["A separate calculation of its harmonic spectrum, by frozen waves, found no imaginary mode at its own wavevectors."]}, "run_times": {"this_property": ["r²SCAN+U relaxation in a fixed cell, 11 runs (48 atoms, 75 k-points, spin-polarised): from 1.8 min (2 steps) to 5.8 min (6 steps) on 16 vCPUs (AMD EPYC), summing to 45 min.", "r²SCAN+U finite-difference Γ-point phonons with their ground state, 3 runs (48 atoms, 75 k-points, spin-polarised): 2.3 to 4.4 h each on 16 vCPUs (Intel Xeon), summing to 11 h.", "Together these used 182 vCPU-hours."]}}